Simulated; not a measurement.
{"formula": "CaMgSi2O6", "space_group": "C2/c", "property": "point defect", "of": {"defect": "Si on Mg's site"}, "method": {"name": "HSE06 supercell at one k-point, with the atoms held where r²SCAN left them after a search in PBEsol, and corrected for its size", "program": "VASP 6.6.1, with our DFT code for the band gap and the permittivities, and pydefect 0.10.1 for the correction"}, "notes": ["Charges from +2 to 0 were calculated, in a supercell of 60 atoms whose images lie 9.6 Å apart. There, at one mean-value k-point, away from Γ, VASP relaxed eleven defect structures with PBEsol, and then, with r²SCAN, the best at each charge that the defect held. A relaxation stops, often at its first step in the second functional, once it is predicted to gain under 4 meV more in the first or 8 meV in the second, and that gain is counted. One that runs out of steps may have up to 50 meV left. The size correction (after Kumagai and Oba) uses a static permittivity of 6.0 to 7.0 by axis.", "Only the nearest neighbours are listed, so longer bonds may be left out.", "The remaining notes are on the crystal's structure and ground state.", "The gap in r²SCAN is typically 20 to 30% too narrow, by our tests."], "caution": "Some of these results are doubtful; see the notes after them.", "structure": {"cell": {"a": 10.012, "b": 9.699, "c": 5.505, "beta": 110.84}, "sites": [["Ca", "4e", 0, 0.107, 0.25], ["Mg", "4e", 0, 0.7601, 0.25], ["Si", "8f", 0.1996, 0.417, 0.1987], ["O", "8f", 0.1143, 0.2751, 0.1114], ["O", "8f", 0.1272, 0.096, 0.6861], ["O", "8f", 0.1547, 0.4882, 0.4315]], "relaxed_in": "r²SCAN", "starting_structure": "a calculated one from the Materials Project"}, "values": {"host_band_gap_eV": 6.5, "stable_charges": [2, 0], "further_charges_may_be_stable": true, "transition_levels": [{"charges": "+2/0", "above_valence_band_eV": 4.71, "below_conduction_band_eV": 1.79}]}, "ground_state": {"method": "r²SCAN", "program": "our DFT code", "energy_above_hull_meV_per_atom": 80, "magnetic_order": "none"}, "notes_on_the_results": {"notes": ["VASP then ran HSE06 on three of the defect's structures and on the perfect cell, with the atoms held. Those are the states that were stable in r²SCAN or might become so, and the hybrid hasn't tested any other charge. The valence-band top is the perfect cell's highest level, moved by r²SCAN's step from its k-point to the true top, and the gap of 6.5 eV is HSE06's by our DFT code.", "As the Fermi level rises through the gap, the defect's charge goes from +2 to 0. (+2/0) lies 4.71 eV above the valence-band top and 1.79 eV below the conduction-band bottom. It takes more than one electron at once, but there the charge +1 lies 0.06 eV higher, so near that a negative U isn't shown. No negative state was found to be stable in the gap.", "Counting from the valence-band top, the study from r²SCAN's energies, in the same gap, has (+2/+1) at 4.67 eV; (+1/0) at 4.72 eV.", "At a charge of +2, it has 4 O at 1.62 to 1.65 Å, where Mg had 4 O at 1.94 to 2.00 Å. At a charge of 0, it has 3 O at 1.79 to 1.87 Å, where Mg had 4 O at 1.94 to 2.00 Å (of which 1 O is now 2.58 Å away).", "No run was made at a negative charge, since the search stops where PBEsol shows no level of the defect's own for more electrons, so such a state isn't ruled out.", "HSE06 often makes so wide a gap too narrow, by a few tenths of an eV or, in the widest, by over 2 eV, so levels may lie further from one edge or both than is given, and one just inside the true gap may be missed.", "The remaining notes are on the crystal's structure and ground state.", "The crystal lies 80 meV per atom above another structure of this formula, a measured one (COD 1000007) in space group C2/c too but with its atoms arranged differently."], "on_the_method": {"known_error": "This sort of defect wasn't checked systematically, but donors' levels deeper than 0.1 eV were 0.3 eV from measured ones on average, and anion vacancies' 0.5 eV."}}, "run_times": {"this_property": ["Our DFT code, r²SCAN single point (20 atoms, 36 k-points): 12 s on 4 vCPUs (AMD EPYC).", "Our DFT code, HSE06 single point with band energies (20 atoms, 24 k-points, bands at 1 k-point): 49 s on 16 vCPUs (AMD EPYC).", "Our DFT code, r²SCAN single point with band energies (20 atoms, 75 k-points, bands at 4 k-points): 17 s on 4 vCPUs (AMD EPYC).", "Our DFT code, r²SCAN DFPT Γ-point phonons, permittivity and Born charges with their ground state (20 atoms, 36 k-points, further k-points of its own for the field's response): 26 s on 16 vCPUs (AMD EPYC).", "pydefect, finite-size charge corrections, 10 runs: 2 to 3 s each on 4 vCPUs (AMD EPYC), summing to 28 s.", "Its runs, timed or not, include those on the perfect crystal, and the semilocal search for the defect's structures."]}}